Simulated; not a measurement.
{"formula": "SrAgSF", "space_group": "P4/nmm", "property": "large polarons", "method": {"name": "r²SCAN, by Fröhlich's model and Feynman's solution of it, from the band masses, the Born charges and the vibrations at Γ", "program": "dft", "known_error": "In our tests on six simple semiconductors and halides, the electrons' coupling lay within 20% of the value that follows from measurements in five (listed by Devreese, arXiv:cond-mat/0004497) and was half of it in CuCl (whose measured phonon we took from memory), and holes, edges of d or f bands and compounds of Pb, Bi or Po weren't tested."}, "notes": ["Masses are in electron masses, at the polar phonons' energy from each band edge, and α is the Fröhlich coupling. The model leaves out short-range forces, which can trap a carrier whatever its α.", "The remaining notes are on the crystal's structure and ground state.", "r²SCAN puts Cu's and Ag's filled d levels too high, so such a compound's gap is typically 0.6 to 1.1 eV too narrow, and can close."], "structure": {"origin_choice": 2, "cell": {"a": 4.065, "c": 9.12}, "sites": [["Ag", "2a", 0.75, 0.25, 0], ["Sr", "2c", 0.25, 0.25, 0.345], ["S", "2c", 0.25, 0.25, 0.8066], ["F", "2b", 0.75, 0.25, 0.5]], "relaxed_in": "r²SCAN", "starting_structure": "a calculated one from the Materials Project"}, "values": {"electron_frohlich_coupling": 2.45, "electron_polaron_binding_meV": 67, "electron_polaron_mass_m_e": 0.64, "hole_frohlich_coupling": 5.0, "hole_polaron_binding_meV": 148, "hole_polaron_mass_m_e": null, "mean_longitudinal_polar_phonon_meV": 26}, "ground_state": {"method": "r²SCAN", "program": "dft", "energy_above_hull_meV_per_atom": 0, "magnetic_order": "none"}, "notes_on_the_results": {"notes": ["ε∞ is 4.69 and ε₀ is 21.3, and 1/ε∞ − 1/ε₀, as a mean over directions, is 0.165. The longitudinal polar modes that screen most lie between 5 and 45 meV. One mean stands for them only roughly.", "Electrons, at Γ: the conductivity mass is 0.39, and α uses ⟨√m⟩² = 0.38. Summed over the polar modes, α is 2.45, and with a mean phonon of 26 meV the length √(ħ/2mω) is 19.4 Å. The polaron is bound by 66.8 meV, and its mass is 0.64.", "Holes, at Γ: the conductivity mass is 1.4, and α uses ⟨√m⟩² = 1.7, over 2 bands. Summed over the polar modes, α is 5.00, and with a mean phonon of 27 meV the length √(ħ/2mω) is 9.1 Å. The polaron is bound by 148 meV, and its mass is 8.4. With the band's anisotropy, the coupling adds to the polaron's mass, to first order, as α = 6.39 would in a round band. The bands' mixing, which is left out, would make the polaron heavier. By direction and band, the masses run from about 0.34 to 34 or more, so one mass stands for them only roughly. The polaron's mass counts as no value, since at so strong a coupling it rises steeply with any error in α, and the carrier may trap itself. The conductivity mass and the polaron's mass are unsure, since they depend on how the band is interpolated and averaged between the calculated directions.", "Each band within 0.12 eV of an edge is calculated out to 0.4 Å⁻¹ from it, and interpolated smoothly between the calculated directions. The conductivity mass is from the carriers' mean squared speed in those bands, by Boltzmann's weights. Their kT is set to two fifths of the phonons' energy, so that a parabolic band's current would be carried at that energy.", "For the coupling and the range of masses, a band is taken as a parabola in each direction, which understates α and the polaron's mass where it flattens further out. Where it doesn't reach the phonons' energy, the parabola is fitted where it comes nearest to that, and is rough. In the coupling, a split-off band counts by its Boltzmann factor at 300 K, or is left out if it's over 0.04 eV away and flat in some direction. A polaron's mass is the conductivity mass times the factor that Feynman's whole solution gives for the ellipsoid that best fits its band."]}, "run_times": {"this_property": ["r²SCAN DFPT Γ-point phonons, permittivity and Born charges with their ground state (8 atoms, 100 k-points, 400-point k-mesh for the field's response in a reduced basis): 87 s on 16 vCPUs (AMD EPYC).", "r²SCAN single point with band energies (8 atoms, 64 k-points, bands at 49 k-points): 10 s on 4 vCPUs (Intel Xeon).", "Together these used 24 vCPU-minutes."]}}